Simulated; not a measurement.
{"formula": "BaBPO5", "space_group": "P3_221", "property": "point defect", "of": {"defect": "Be on B's site"}, "method": {"name": "HSE06 supercell at one k-point, with the atoms held where r²SCAN left them after a search in PBEsol, and corrected for its size", "program": "VASP 6.6.1, with our DFT code for the band gap and the permittivities, and pydefect 0.10.1 for the correction", "known_error": "Only two deep acceptors' levels were checked, which were 0.06 and 0.13 eV deeper than measured; it binds localised holes less deeply than our study in r²SCAN, by up to 2 eV in the widest gaps."}, "notes": ["Charges from +1 to −1 were calculated, in a supercell of 72 atoms whose images lie 10.0 Å apart. There, at one mean-value k-point, away from Γ, VASP relaxed nine defect structures with PBEsol, and then, with r²SCAN, the best at each charge that the defect held. A relaxation stops, often at its first step in the second functional, once it is predicted to gain under 4 meV more in the first or 8 meV in the second, and that gain is counted. One that runs out of steps may have up to 50 meV left. The size correction (after Kumagai and Oba) uses a static permittivity of 7.8.", "This Be has no valence electron left to give once the defect's charge is −1, so at +1 the further holes are on the host's atoms. Only the nearest neighbours are listed, so longer bonds may be left out.", "The remaining notes are on the crystal's structure and ground state.", "The gap in r²SCAN is typically 20 to 30% too narrow, by our tests."], "caution": "Some of these results are doubtful; see the notes after them.", "values": {"host_band_gap_eV": 7.53, "stable_charges": [1, 0, -1], "further_charges_may_be_stable": true, "transition_levels": [{"charges": "+1/0", "above_valence_band_eV": 0.61, "below_conduction_band_eV": 6.92}, {"charges": "0/-1", "above_valence_band_eV": 0.89, "below_conduction_band_eV": 6.64}]}, "structure": {"cell": {"a": 7.136, "c": 6.996}, "sites": [["Ba", "3a", 0.3939, 0, "2/3"], ["B", "3a", 0.9069, 0, "2/3"], ["P", "3b", 0.3891, 0, "1/6"], ["O", "3b", 0.9596, 0, "1/6"], ["O", "6c", 0.1391, 0.3216, 0.9633], ["O", "6c", 0.1433, 0.5702, 0.7006]], "relaxed_in": "r²SCAN", "starting_structure": "a measured one from the Crystallography Open Database"}, "ground_state": {"method": "r²SCAN", "program": "our DFT code", "energy_above_hull_meV_per_atom": 0, "magnetic_order": "none"}, "notes_on_the_results": {"notes": ["VASP then ran HSE06 on four of the defect's structures and on the perfect cell, with the atoms held. Those are the states that were stable in r²SCAN or might become so, and the hybrid hasn't tested any other charge. The valence-band top is the perfect cell's highest level, moved by r²SCAN's step from its k-point to the true top, and the gap of 7.5 eV is HSE06's by our DFT code.", "As the Fermi level rises through the gap, the defect's charge goes from +1 to 0, then −1. (+1/0) lies 0.61 eV above the valence-band top and 6.92 eV below the conduction-band bottom. (0/−1) lies 0.89 eV above the valence-band top and 6.64 eV below the conduction-band bottom.", "Counting from the valence-band top, the study from r²SCAN's energies, in the same gap, has (0/−1) at 1.74 eV. That study's energy at a charge of 0 isn't plain r²SCAN's, whose self-interaction tends to spread a carrier. The trapped hole's energy is taken from its orbital, as calculated in the same structure without that carrier.", "At a charge of −1, it has 4 O at 1.58 to 1.66 Å, where B had 4 O at 1.44 to 1.52 Å. At a charge of 0, with one unpaired electron and 57% of the atoms' spin on one O, it has 4 O at 1.56 to 1.69 Å, where B had 4 O at 1.44 to 1.52 Å. At a charge of +1, it has 4 O at 1.54 to 1.67 Å, where B had 4 O at 1.44 to 1.52 Å, and lies 0.5 Å off the site, and one O atom has moved 1.0 Å off its site, and two O have formed a bond of 1.53 Å.", "At a charge of +1, HSE06 leaves a force of 0.7 eV/Å, net of any in the perfect cell, on an atom, so that state might gain up to some tenths of an eV by relaxing. With self-interaction taken out, the study in r²SCAN traps a hole 1.74 eV from the valence-band top, at a charge of 0. Methods can differ by half an eV or more on such a carrier, even on one structure.", "No starting structure put a second hole into the first one's distortion, so a state with two may lie lower than any here, which would deepen its level or add one.", "In the study in r²SCAN, the last hole at a charge of +1 is bound hardly more deeply, if at all, than one that traps itself in the perfect crystal, which gains 0.75 eV with its self-interaction avoided. So it may belong or pass to the host, and that charge may not be stable. HSE06 often makes so wide a gap too narrow, by a few tenths of an eV or, in the widest, by over 2 eV, so levels may lie further from one edge or both than is given, and one just inside the true gap may be missed."]}, "run_times": {"this_property": ["Our DFT code, r²SCAN single point (24 atoms, 48 k-points): 18 s on 4 vCPUs (Intel Xeon Platinum 8375C).", "Our DFT code, HSE06 single point (24 atoms, 18 k-points): 37 s on 16 vCPUs (AMD EPYC).", "Our DFT code, r²SCAN single point with band energies (24 atoms, 80 k-points, bands at 4 k-points): 21 s on 4 vCPUs (Intel Xeon 6975P-C).", "Our DFT code, r²SCAN DFPT Γ-point phonons, permittivity and Born charges with their ground state (24 atoms, 48 k-points, further k-points of its own for the field's response): 55 s on 16 vCPUs (AMD EPYC).", "pydefect, finite-size charge corrections, 18 runs: 2 to 5 s each on 4 vCPUs, summing to 53 s.", "Its runs, timed or not, include those on the perfect crystal, and the semilocal search for the defect's structures."]}}